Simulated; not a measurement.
{"formula": "NbRhZn2", "space_group": "Pmmn", "property": "Bader charges", "method": {"name": "r²SCAN, with Bader's analysis of the density", "program": "our DFT code", "known_error": "In our tests on over 100 crystals, our DFT code's and VASP's mean charges of an element differed by 0.01 e in the median, and by about 0.3 e at most, in perchlorates, where our DFT code's match a calculation with all the electrons."}, "notes": ["A Bader charge is not an oxidation state: in a salt it's usually smaller, and in an alloy it also counts how the atoms share the space.", "Our own script averages the atoms' charges, and gives any maximum of the density on a bond between two like atoms of a non-metal or metalloid to those atoms.", "Electrons between the atoms, as in an electride, count as an atom's unless the density has a maximum there."], "structure": {"origin_choice": 2, "cell": {"a": 4.329, "b": 5.563, "c": 4.94}, "sites": [["Nb", "2a", 0.25, 0.25, 0.0988], ["Rh", "2b", 0.25, 0.75, 0.1829], ["Zn", "4e", 0.25, 0.5076, 0.6369]], "relaxed_in": "r²SCAN", "starting_structure": "a calculated one from the Alexandria database"}, "values": {"mean_charges_e": {"Nb": 1.18, "Rh": -1.11, "Zn": -0.03}, "mean_basin_volumes_Å3": {"Nb": 14.2, "Rh": 18.6, "Zn": 13.3}}, "ground_state": {"method": "r²SCAN", "program": "our DFT code", "energy_above_hull_meV_per_atom": 102, "magnetic_order": "none"}, "run_times": {"this_property": ["Our DFT code, r²SCAN single point with Bader charges (8 atoms, 672 k-points): 60 s on 4 vCPUs (Intel Xeon)."]}}